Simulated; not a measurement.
{"material": "amorphous Si₉₃La₇ oxynitride with 63% N", "nominal_atomic_percent": {"La": 2.81, "N": 37.74, "O": 22.17, "Si": 37.29}, "how_its_cells_were_made": "The learned potential PET-MAD-S 1.6 cooled 6 melts of about 100 atoms (starting temperature 3500 to 4200 K) at 76 to 91 K/ps, with its pressure corrected to DFT's, to 45% of their starting temperature, and then to 300 K in a few ps. VASP, in r²SCAN+rVV10 without spin, then relaxed each glass's atoms and volume at 0 K. Springs kept the hot anions from pairing. So fast a quench leaves more disorder than a real glass has, and the composition may really crystallise or unmix.", "cell": "Number 1 of 6. One cell's values scatter about the glass's.", "atoms_in_the_cell": {"La": 3, "N": 39, "O": 22, "Si": 38}, "structure": {"method": "A learned potential's quench, last relaxed in r²SCAN+rVV10 by our DFT code.", "cubic_cell_side_angstrom": 10.734, "positions_angstrom": {"La": [[9.68, 8.67, 5.01], [9.12, 5.27, 3.41], [2.99, 9.14, 6.32]], "N": [[6.54, 3.53, 6.2], [2.17, 3.61, 3.62], [7.69, 6.59, 1.99], [5.03, 9.76, 4.31], [8.43, 4.92, 7.87], [2.97, 0.78, 3.95], [10.37, 3.78, 9.68], [10.03, 10.34, 6.67], [7.36, 1.13, 7.52], [6.39, 0.76, 10.62], [0.49, 6.57, 4.55], [7.53, 9.69, 6.03], [9.62, 7.56, 8.21], [0.43, 6.53, 10.35], [10.53, 2.27, 7.32], [9.18, 10.5, 0.74], [5.73, 7.43, 5.63], [3.02, 2.78, 5.89], [2.21, 4.01, 0.6], [7.02, 3.37, 9.06], [0.59, 1.51, 5.09], [3.34, 7.43, 4.32], [1.41, 9.11, 4.35], [3.2, 0.2, 10.52], [2.09, 0.49, 7.44], [1.07, 9.12, 0.39], [0.31, 5.81, 7.39], [5.32, 7.42, 2.87], [3.12, 9.48, 2.23], [8.58, 9.96, 8.9], [5.67, 1.77, 4.71], [5.67, 5.61, 7.84], [0.37, 0.89, 9.61], [8.51, 2.01, 5.12], [4.71, 4.82, 4.48], [2.27, 2.47, 8.97], [0.13, 5.01, 1.83], [8.67, 5.05, 0.03], [1.88, 8.03, 8.29]], "O": [[6.79, 9.36, 1.56], [7.04, 7.93, 8.01], [4.61, 1.45, 7.87], [4.35, 3.92, 9.32], [3.63, 8.37, 10.53], [7.51, 8.51, 3.83], [10.2, 8.26, 2.0], [7.95, 7.67, 10.39], [7.05, 3.59, 3.45], [2.4, 5.33, 5.86], [9.49, 3.0, 2.88], [8.65, 1.68, 9.75], [10.52, 4.17, 5.35], [7.64, 1.01, 2.53], [4.48, 8.06, 7.96], [4.97, 0.7, 2.12], [6.04, 5.82, 10.56], [4.27, 2.45, 0.46], [3.58, 6.16, 9.48], [0.63, 0.06, 2.42], [1.77, 7.12, 2.18], [8.79, 6.52, 5.74]], "Si": [[8.63, 4.07, 9.38], [8.2, 2.28, 3.4], [4.75, 0.66, 3.76], [0.4, 2.54, 8.88], [10.56, 9.79, 1.41], [1.56, 4.18, 2.07], [4.99, 5.38, 9.4], [0.5, 7.06, 8.62], [2.74, 9.47, 0.56], [6.46, 8.96, 5.05], [4.86, 6.56, 4.35], [8.39, 10.48, 7.23], [0.47, 0.76, 6.71], [8.3, 8.29, 8.96], [2.08, 2.1, 4.57], [6.89, 7.96, 2.41], [7.54, 6.25, 0.37], [1.95, 10.29, 3.27], [4.75, 0.95, 0.51], [3.3, 7.67, 9.1], [3.15, 4.23, 4.97], [7.48, 0.06, 1.18], [4.18, 8.61, 3.24], [0.68, 7.5, 1.01], [0.77, 5.49, 5.81], [9.5, 0.29, 9.87], [7.08, 1.66, 9.18], [3.23, 3.29, 10.29], [5.79, 7.21, 7.33], [2.06, 0.7, 9.3], [9.33, 6.17, 7.22], [1.69, 7.47, 3.81], [6.84, 4.35, 7.63], [10.44, 5.01, 0.17], [7.0, 1.86, 6.04], [10.08, 2.62, 5.66], [5.89, 3.53, 4.62], [3.22, 1.95, 7.39]]}}, "density": {"method": "The volume that VASP's r²SCAN+rVV10 gave after the learned potential's quench.", "known_error": "It was 4% from the measured density (root mean square) in 45 oxide glasses and dense films.", "g_per_cm3": 3.2}, "thermal_conductivity": {"method": "Calculated by the harmonic theory of Allen and Feldman, in r²SCAN+rVV10 without spin, by our plane-wave PAW DFT code. That relaxed the cell's atoms again at its volume, to 0.003 eV/Å, and found its force constants by perturbation theory, at 500 eV and Γ. They were interpolated to 4×4×4 wavevectors, with the long-ranged forces of the Born charges. A mode's diffusivity sums its couplings to the others by the heat flux, and we gave that sum's delta function a Gaussian's standard deviation of 1.7 meV, which is four spacings of the lower half of the modes. The modes have Bose–Einstein statistics, and the structure is frozen at every temperature. Anharmonicity, the long free paths of sound waves, any electrons' heat and a film's interfaces are left out.", "known_error": "It usually reads low, and it failed its check on films. For about 55 bulk oxide glasses at room temperature, it gave a median 0.8 of the measured value, and 0.65 to 1.1 for eight in ten. About a quarter of those were measured as diffusivities, which we multiplied by our own heat capacities. For 19 oxide and nitride films the median was 0.8 too, but that range was 0.5 to 1.6, and it predicted the changes between one laboratory's films no better than assuming none. In–Zn and In–Ga–Zn oxides read 0.45 to 0.75, and no oxide of Hf or Zr could be checked. Other temperatures are nearly unchecked, and the cold values can be much lower still, as Si₃N₄'s was at 100 K.", "at_300_k_w_per_m_k": 1.09, "along_x_y_and_z_at_300_k_w_per_m_k": [1.14, 1.05, 1.08], "by_temperature_w_per_m_k": {"100 K": 0.41, "150 K": 0.65, "200 K": 0.838, "250 K": 0.98, "300 K": 1.09, "400 K": 1.23, "500 K": 1.32, "600 K": 1.38}}, "dielectric_response": {"method": "Perturbation theory in r²SCAN+rVV10 by our DFT code, on a shifted 2×2×2 mesh, with the ions' part from the harmonic modes at Γ. One soft mode can dominate that part in a cell.", "known_error": "These weren't themselves checked against measurements. In 356 oxide cells both constants were a median 2% above those of a method in VASP, whose static constant erred by about 25% against measured oxides. That one was 1.6 to 1.8 times too high for five of nine films with much La or Zr, and only 0.4 to 0.6 of the four highest measured constants, those of Nb₂O₅, SrTa₂O₆, LaLuO₃ and a bismuth borate.", "electronic_dielectric_constant": 3.59, "static_dielectric_constant": 8.24, "mean_born_charges_e": {"La": 3.94, "N": -2.36, "O": -1.97, "Si": 3.26}}, "run_times": ["r²SCAN+rVV10 relaxation, perturbation theory with a field and Allen–Feldman sums in our DFT code (102 atoms): 454 s on 16 vCPUs (AMD EPYC)."]}